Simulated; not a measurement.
{"formula": "MnRh2O6", "space_group": "P4_2/mnm", "property": "magnetic moments under pressure", "method": {"name": "r²SCAN+U (U = 1.7 eV on Mn), from cells of slightly less and more volume with the shape and atoms relaxed, at 0 K", "program": "dft", "known_error": "In our tests of r²SCAN on three strongly magnetic metals, the net moment's fall with pressure was within 12% of the measured one in two of them, but three times too small in YFe₂, and in 29 crystals whose d ln m/d ln V was 1 or more, another meta-GGA found no magnetic order in half, and typically differed by a factor of two in the rest."}, "notes": ["The remaining notes are on the crystal's structure and ground state.", "r²SCAN+U can choose the wrong magnetic order, or give one to a crystal that really has none."], "caution": "The crystal's structure or ground state is in some doubt; see the notes after the results.", "structure": {"cell": {"a": 4.464, "c": 9.066}, "sites": [["Mn", "2a", 0, 0, 0], ["Rh", "4e", 0, 0, 0.3328], ["O", "4f", 0.3006, 0.3006, 0], ["O", "8j", 0.3073, 0.3073, 0.3381]], "relaxed_in": "r²SCAN+U (U = 1.7 eV on Mn)", "starting_structure": "a calculated one from the Alexandria database"}, "values": {"log_moment_slope_with_log_volume": 1.33, "hydrostatic_bulk_modulus_GPa": 247}, "ground_state": {"method": "r²SCAN+U", "program": "dft", "energy_above_hull_meV_per_atom": 24, "magnetic_order": "ferrimagnetic"}, "notes_on_the_results": {"notes": ["With 2% less and more volume (steps of 0.02 in ln V), and the shape and atoms relaxed, in the same magnetic order, the pressure changes by +5.19 and −4.69 GPa, which is a bulk modulus of 247 GPa. Each 1% of volume changes a by 0.39% and c by 0.22%.", "The integral of the spin density's size, which is 0.56 μB per atom, changes by −2.75% when squeezed and by +2.58% when stretched, so d ln m/d ln V is 1.33. The net moment changes by +0.039 and −0.023 μB per formula unit.", "The remaining notes are on the crystal's structure and ground state.", "The crystal comes out as a metal with its U, which suits insulators: a U favours moments, and an order of charges or orbitals that would open a gap can be missed.", "The ground state leaves out spin–orbit coupling, which is strong on Rh, and can change or remove the moments, and with them the order and any gap."]}, "run_times": {"this_property": ["r²SCAN+U relaxation in a fixed cell, 5 runs (18 atoms, 486 k-points, spin-polarised): from 30 s (2 steps) to 58 s (4 steps) on 16 vCPUs (Intel Xeon), summing to 3.6 min."]}}